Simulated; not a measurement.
{"material": "HfSn on Si(111)", "family": "metallic compounds on silicon and germanium", "design": {"semiconductor": "Si", "face": "(111)", "contact": "HfSn"}, "name": "HfSn on Si(111)", "semiconductor": "Si", "semiconductor_face": "(111)", "contact": "HfSn", "contact_structure": "relaxed from COD 2310242", "contact_space_group": "P2_13", "spin": "none, so any magnetic order is left out", "terminating_element": null, "segregated_element": null, "method": "Periodic cells of alternating semiconductor and contact, each with two interfaces and its own orientation of the contact, which takes the strain. The learned potential PET-MAD chose each cell's endings and arrangement. Our DFT code then relaxed all but the semiconductor's middle in r²SCAN (PAW, 480 eV). A barrier joins r²SCAN's Fermi level to the bulk's HSE06 band edges through the electrostatic potential in that middle, with spin–orbit coupling in the valence edge. It and the interface energy are means of the cell's two interfaces. The interface energy is against the bulk semiconductor and the strained contact, whose strain energy is the learned potential's, at the chemical potentials given, which are in the middle of any range that is left free, and against the pure element for any added atoms. That with no reservoir has each cell at the potentials that favour it least, of those that the two crystals allow. A relaxation has settled once its forces are under 0.12 eV/Å and the next step promises under 0.03 eV, or once they are under 0.35 eV/Å and two steps have gained under 0.03 eV.", "check_against_measurements": {"summary": "This method failed its comparison with measurements on such contacts. Against published barriers of 12 compound contacts on Si and Ge, half of them sputtered nitrides and most with one reading, it was 0.30 eV off (root mean square). The difference between two contacts was 0.36 eV off, which is worse than the 0.26 eV of predicting none, and had the right sign in only 7 of 18 pairs that differ by 0.2 eV or more. Three of the nitrides, including the worst miss, had an amorphous layer at the interface, which the calculation lacks, but it fails without them too. SiGe and interface energies are unchecked. So these values are this method's, and aren't known to be a real contact's.", "properties": {}}, "notes": ["every interface is clean and at 0 K; the search lets the outer 3 to 4 Å of each crystal mix, which for a reactive metal can take up most or all of the contact, as that may be only 11 Å thick", "the search is short and can miss the lowest arrangement, and the barriers have no image lowering or band bending", "the k-mesh is shifted to leave out the zone's centre, so states at a band's very edge aren't sampled; a negative barrier means that the Fermi level lies in the band, and its size is rough", "VASP supplied the band edges' small steps from the k-mesh to the true extrema, and the spin–orbit shift"], "caution": "Some of these results are doubtful; see the notes after them.", "electron_barrier_eV": 0.4, "hole_barrier_eV": 0.72, "hse06_band_gap_eV": 1.12, "interface_energy_J_per_m2": 0.44, "interface_energy_with_no_reservoir_J_per_m2": 0.78, "values_are": "means over the cells", "cells_without_a_result": 0, "barrier_standard_error_eV": 0.1, "barrier_standard_error_is": "from the 0.14 eV by which such a contact's cells usually scatter", "chemical_potentials_against_the_elements_eV": {"Si": 0.0, "Hf": -0.36, "Sn": -0.36}, "cells": [{"contact_face": "(111)", "contact_strains_percent": [-3.6, -3.6], "area_angstrom2": 51.3, "formula": "Hf22Si63Sn16", "electron_barrier_eV": 0.44, "hole_barrier_eV": 0.68, "interface_energy_J_per_m2": 0.4, "rough_electron_barriers_at_the_semiconductors_upper_and_lower_faces_from_the_field_in_its_middle_eV": [0.35, 0.52], "depth_of_the_deepest_atom_whose_bonding_differs_from_the_bulks_angstrom": 3.9, "k_mesh": [4, 4, 1], "largest_force_eV_per_angstrom": 0.064, "relaxation_settled": true, "thickest_mixed_layer_angstrom": 2.6, "contact_atoms": 38, "contact_atoms_over_3.6_angstrom_from_the_semiconductors": 21, "structure_from_the_learned_potential": {"lattice_angstrom": [[7.693, 0.0, 0.0], [-3.846, 6.662, 0.0], [2.43, 1.002, 39.847]], "species": ["Sn", "Hf", "Sn", "Sn", "Sn", "Hf", "Hf", "Hf", "Si", "Hf", "Si", "Si", "Si", "Si", "Si", "Si", "Si", "Si", "Si", "Si", "Si", "Si", "Si", "Si", "Si", "Si", "Si", "Si", "Si", "Si", "Si", "Si", "Si", "Si", "Si", "Si", "Si", "Si", "Si", "Si", "Si", "Si", "Si", "Si", "Si", "Si", "Si", "Si", "Si", "Si", "Si", "Si", "Si", "Si", "Si", "Si", "Si", "Si", "Si", "Si", "Si", "Si", "Si", "Si", "Si", "Hf", "Si", "Si", "Si", "Si", "Hf", "Si", "Hf", "Hf", "Si", "Si", "Hf", "Sn", "Hf", "Sn", "Sn", "Sn", "Hf", "Hf", "Hf", "Sn", "Hf", "Sn", "Sn", "Sn", "Hf", "Hf", "Hf", "Sn", "Hf", "Sn", "Sn", "Sn", "Hf", "Hf", "Hf"], "cartesian_positions_angstrom": [[0.276, 2.572, -15.38], [4.115, 0.328, -15.164], [4.99, 2.97, -14.303], [-2.399, 6.302, -14.285], [2.202, 4.982, -14.262], [6.834, 0.915, -13.044], [2.294, 2.313, -13.106], [-0.491, 4.406, -12.941], [4.179, 0.344, -12.473], [4.167, 4.69, -11.989], [0.336, 2.461, -11.177], [-1.18, 6.075, -10.743], [4.071, 2.051, -10.904], [-3.51, 6.881, -10.553], [2.28, 3.568, -10.487], [-1.695, 3.443, -10.502], [3.674, -0.061, -8.446], [3.807, 6.703, -8.235], [1.966, 3.36, -8.178], [-1.871, 3.322, -8.169], [5.656, 1.058, -7.535], [0.022, 4.464, -7.439], [1.891, 1.121, -7.45], [3.89, 4.475, -7.448], [1.923, 1.11, -5.104], [0.0, 4.442, -5.104], [5.77, 1.11, -5.104], [3.846, 4.442, -5.104], [3.846, 2.221, -4.318], [1.923, 5.552, -4.318], [0.0, 2.221, -4.318], [-1.923, 5.552, -4.318], [3.846, 2.221, -1.963], [1.923, 5.552, -1.963], [0.0, 2.221, -1.963], [-1.923, 5.552, -1.963], [-1.923, 3.331, -1.178], [-3.846, 6.662, -1.178], [1.923, 3.331, -1.178], [0.0, 6.662, -1.178], [-1.923, 3.331, 1.178], [-3.846, 6.662, 1.178], [1.923, 3.331, 1.178], [0.0, 6.662, 1.178], [0.0, 4.442, 1.963], [1.923, 1.11, 1.963], [3.846, 4.442, 1.963], [5.77, 1.11, 1.963], [0.0, 4.442, 4.318], [1.923, 1.11, 4.318], [3.846, 4.442, 4.318], [5.77, 1.11, 4.318], [1.923, 5.552, 5.104], [3.846, 2.221, 5.104], [-1.923, 5.552, 5.104], [0.0, 2.221, 5.104], [3.764, 2.148, 7.464], [-0.008, 2.316, 7.491], [-1.976, 5.59, 7.466], [1.97, 5.515, 7.426], [-2.074, 3.356, 8.228], [-0.035, 0.078, 8.295], [3.878, -0.097, 8.198], [1.977, 3.364, 8.475], [0.556, 5.413, 10.165], [-0.232, 2.65, 10.222], [4.863, 3.167, 10.547], [-3.726, 6.348, 10.649], [3.56, 1.102, 11.18], [-1.573, 5.365, 11.073], [2.436, 3.739, 11.295], [5.837, 1.327, 11.953], [0.512, 5.725, 12.856], [1.6, 0.664, 12.924], [0.248, 2.922, 12.862], [3.207, 5.793, 12.908], [-2.265, 3.878, 13.145], [2.72, 3.259, 14.203], [6.532, 1.241, 14.601], [3.78, 0.516, 15.322], [-3.015, 5.966, 15.501], [-0.476, 3.968, 15.531], [4.528, 3.264, 16.519], [1.905, 5.22, 16.482], [1.568, 1.942, 16.576], [6.511, 1.268, 17.584], [-1.133, 5.774, 17.949], [3.871, 4.986, 18.836], [0.846, 3.826, 18.868], [3.361, 1.784, 18.923], [0.694, 1.12, 19.864], [5.779, 3.027, 19.867], [1.605, 6.438, 19.903], [-1.168, 5.766, 20.973], [2.697, 3.56, 21.385], [0.037, 2.782, 22.213], [4.682, 1.627, 22.222], [3.398, 6.232, 22.245], [0.73, 5.603, 23.237], [1.917, 0.816, 23.289], [-2.203, 4.223, 23.305]]}, "structure_relaxed_in_r2scan": {"lattice_angstrom": [[7.693, 0.0, 0.0], [-3.846, 6.662, 0.0], [2.431, 0.967, 39.901]], "species": ["Sn", "Hf", "Sn", "Sn", "Sn", "Hf", "Hf", "Hf", "Si", "Hf", "Si", "Si", "Si", "Si", "Si", "Si", "Si", "Si", "Si", "Si", "Si", "Si", "Si", "Si", "Si", "Si", "Si", "Si", "Si", "Si", "Si", "Si", "Si", "Si", "Si", "Si", "Si", "Si", "Si", "Si", "Si", "Si", "Si", "Si", "Si", "Si", "Si", "Si", "Si", "Si", "Si", "Si", "Si", "Si", "Si", "Si", "Si", "Si", "Si", "Si", "Si", "Si", "Si", "Si", "Si", "Hf", "Si", "Si", "Si", "Si", "Hf", "Si", "Hf", "Hf", "Si", "Si", "Hf", "Sn", "Hf", "Sn", "Sn", "Sn", "Hf", "Hf", "Hf", "Sn", "Hf", "Sn", "Sn", "Sn", "Hf", "Hf", "Hf", "Sn", "Hf", "Sn", "Sn", "Sn", "Hf", "Hf", "Hf"], "cartesian_positions_angstrom": [[0.273, 2.598, -15.384], [4.123, 0.346, -15.188], [5.033, 2.982, -14.349], [-2.39, 6.348, -14.262], [2.196, 5.039, -14.213], [6.835, 0.97, -12.991], [2.273, 2.363, -13.101], [-0.452, 4.405, -12.908], [4.133, 0.405, -12.5], [4.22, 4.665, -12.053], [0.413, 2.401, -11.111], [-1.152, 6.033, -10.746], [4.065, 2.033, -10.861], [-3.509, 6.781, -10.513], [2.328, 3.61, -10.461], [-1.686, 3.409, -10.515], [3.676, -0.033, -8.483], [3.809, 6.69, -8.206], [1.94, 3.368, -8.167], [-1.871, 3.302, -8.18], [5.652, 1.053, -7.529], [0.002, 4.488, -7.442], [1.891, 1.126, -7.451], [3.886, 4.458, -7.449], [1.923, 1.11, -5.104], [0.0, 4.442, -5.104], [5.77, 1.11, -5.104], [3.846, 4.442, -5.104], [3.846, 2.221, -4.318], [1.923, 5.552, -4.318], [0.0, 2.221, -4.318], [-1.923, 5.552, -4.318], [3.846, 2.221, -1.963], [1.923, 5.552, -1.963], [0.0, 2.221, -1.963], [-1.923, 5.552, -1.963], [-1.923, 3.331, -1.178], [-3.846, 6.662, -1.178], [1.923, 3.331, -1.178], [0.0, 6.662, -1.178], [-1.923, 3.331, 1.178], [-3.846, 6.662, 1.178], [1.923, 3.331, 1.178], [0.0, 6.662, 1.178], [0.0, 4.442, 1.963], [1.923, 1.11, 1.963], [3.846, 4.442, 1.963], [5.77, 1.11, 1.963], [0.0, 4.442, 4.318], [1.923, 1.11, 4.318], [3.846, 4.442, 4.318], [5.77, 1.11, 4.318], [1.923, 5.552, 5.104], [3.846, 2.221, 5.104], [-1.923, 5.552, 5.104], [0.0, 2.221, 5.104], [3.778, 2.169, 7.467], [0.026, 2.323, 7.481], [-1.944, 5.591, 7.47], [2.001, 5.519, 7.427], [-2.043, 3.356, 8.231], [-0.005, 0.092, 8.295], [3.912, -0.082, 8.208], [1.987, 3.377, 8.494], [0.571, 5.453, 10.213], [-0.207, 2.64, 10.271], [4.859, 3.144, 10.55], [-3.713, 6.407, 10.66], [3.57, 1.109, 11.255], [-1.58, 5.314, 11.066], [2.441, 3.764, 11.278], [5.836, 1.341, 11.957], [0.535, 5.712, 12.916], [1.58, 0.622, 12.916], [0.29, 2.933, 12.902], [3.23, 5.794, 12.872], [-2.271, 3.833, 13.133], [2.68, 3.349, 14.221], [6.543, 1.224, 14.595], [3.737, 0.563, 15.281], [-3.039, 5.92, 15.479], [-0.521, 3.932, 15.547], [4.488, 3.228, 16.545], [1.855, 5.218, 16.458], [1.526, 1.914, 16.598], [6.468, 1.223, 17.589], [-1.165, 5.787, 17.944], [3.828, 4.962, 18.838], [0.819, 3.844, 18.888], [3.316, 1.779, 18.957], [0.643, 1.081, 19.884], [5.762, 3.012, 19.871], [1.576, 6.464, 19.964], [-1.163, 5.743, 20.999], [2.683, 3.568, 21.374], [0.024, 2.768, 22.24], [4.657, 1.673, 22.301], [3.382, 6.233, 22.289], [0.709, 5.621, 23.283], [1.896, 0.818, 23.368], [-2.216, 4.254, 23.396]]}}, {"contact_face": "(111)", "contact_strains_percent": [-3.6, -3.6], "area_angstrom2": 51.3, "formula": "Hf22Si60Sn16", "electron_barrier_eV": 0.36, "hole_barrier_eV": 0.76, "interface_energy_J_per_m2": 0.48, "rough_electron_barriers_at_the_semiconductors_upper_and_lower_faces_from_the_field_in_its_middle_eV": [0.26, 0.46], "depth_of_the_deepest_atom_whose_bonding_differs_from_the_bulks_angstrom": 4.1, "k_mesh": [4, 4, 1], "largest_force_eV_per_angstrom": 0.111, "relaxation_settled": true, "thickest_mixed_layer_angstrom": 2.7, "contact_atoms": 38, "contact_atoms_over_3.6_angstrom_from_the_semiconductors": 20, "structure_from_the_learned_potential": {"lattice_angstrom": [[7.693, 0.0, 0.0], [-3.846, 6.662, 0.0], [0.602, -0.005, 38.538]], "species": ["Sn", "Hf", "Sn", "Sn", "Sn", "Hf", "Hf", "Hf", "Si", "Hf", "Si", "Si", "Si", "Si", "Si", "Si", "Si", "Si", "Si", "Si", "Si", "Si", "Si", "Si", "Si", "Si", "Si", "Si", "Si", "Si", "Si", "Si", "Si", "Si", "Si", "Si", "Si", "Si", "Si", "Si", "Si", "Si", "Si", "Si", "Si", "Si", "Si", "Si", "Si", "Si", "Si", "Si", "Si", "Si", "Si", "Si", "Si", "Si", "Si", "Si", "Si", "Si", "Hf", "Si", "Si", "Si", "Si", "Hf", "Si", "Hf", "Si", "Hf", "Si", "Hf", "Sn", "Hf", "Sn", "Sn", "Sn", "Hf", "Hf", "Hf", "Sn", "Hf", "Sn", "Sn", "Sn", "Hf", "Hf", "Hf", "Sn", "Hf", "Sn", "Sn", "Sn", "Hf", "Hf", "Hf"], "cartesian_positions_angstrom": [[3.854, 2.218, -16.09], [0.009, 4.441, -15.909], [2.7, 5.035, -15.042], [-0.826, 1.819, -15.039], [-1.846, 6.48, -15.045], [4.629, 0.36, -13.7], [5.076, 3.825, -13.706], [1.861, 2.48, -13.706], [0.006, 4.438, -13.253], [3.853, 6.666, -12.873], [3.861, 2.223, -11.617], [1.836, 5.556, -11.53], [0.065, 2.31, -11.539], [-1.867, 5.469, -11.537], [5.781, 3.292, -10.654], [1.975, 3.35, -10.652], [3.823, 0.025, -10.653], [-3.833, 6.668, -10.407], [1.945, 3.331, -8.279], [5.767, 3.321, -8.281], [-0.002, 6.678, -8.28], [-3.842, 6.663, -8.131], [0.006, 4.442, -7.5], [5.748, 1.121, -7.455], [1.948, 1.129, -7.453], [3.858, 4.416, -7.454], [1.923, 1.11, -5.104], [0.0, 4.442, -5.104], [5.77, 1.11, -5.104], [3.846, 4.442, -5.104], [3.846, 2.221, -4.318], [1.923, 5.552, -4.318], [0.0, 2.221, -4.318], [-1.923, 5.552, -4.318], [3.846, 2.221, -1.963], [1.923, 5.552, -1.963], [0.0, 2.221, -1.963], [-1.923, 5.552, -1.963], [-1.923, 3.331, -1.178], [-3.846, 6.662, -1.178], [1.923, 3.331, -1.178], [0.0, 6.662, -1.178], [-1.923, 3.331, 1.178], [-3.846, 6.662, 1.178], [1.923, 3.331, 1.178], [0.0, 6.662, 1.178], [0.0, 4.442, 1.963], [1.923, 1.11, 1.963], [3.846, 4.442, 1.963], [5.77, 1.11, 1.963], [0.0, 4.442, 4.318], [1.923, 1.11, 4.318], [3.846, 4.442, 4.318], [5.77, 1.11, 4.318], [1.923, 5.552, 5.104], [3.846, 2.221, 5.104], [-1.923, 5.552, 5.104], [0.0, 2.221, 5.104], [4.585, 5.31, 7.244], [2.28, 5.052, 7.322], [4.36, 2.099, 7.455], [0.096, 2.328, 7.484], [2.683, -0.037, 8.214], [5.836, 3.736, 8.46], [2.266, 2.575, 8.464], [5.355, 0.192, 8.671], [7.818, 0.429, 8.896], [0.596, 4.395, 9.328], [-0.154, 6.561, 10.751], [1.565, 1.629, 10.954], [2.801, 4.052, 10.82], [5.328, 5.042, 10.867], [-0.891, 2.749, 10.87], [6.371, 0.036, 11.135], [4.414, 2.246, 12.088], [0.576, 4.469, 12.533], [-1.435, 6.386, 13.402], [-0.081, 1.774, 13.476], [3.239, 5.157, 13.535], [5.186, 0.534, 14.462], [5.542, 3.748, 14.476], [2.587, 2.387, 14.494], [0.62, 4.448, 15.518], [8.305, -0.0, 15.92], [6.3, 1.928, 16.823], [3.284, 0.765, 16.841], [3.784, 3.967, 16.844], [1.373, 2.735, 17.822], [1.704, 5.961, 17.837], [-1.248, 4.628, 17.823], [8.31, -0.002, 18.926], [4.46, 2.215, 19.342], [2.479, 4.141, 20.174], [-0.571, 2.977, 20.172], [-0.069, 6.202, 20.181], [5.262, 4.961, 21.232], [1.674, 1.541, 21.232], [6.435, 0.151, 21.225]]}, "structure_relaxed_in_r2scan": {"lattice_angstrom": [[7.693, 0.0, 0.0], [-3.846, 6.662, 0.0], [0.527, -0.012, 38.655]], "species": ["Sn", "Hf", "Sn", "Sn", "Sn", "Hf", "Hf", "Hf", "Si", "Hf", "Si", "Si", "Si", "Si", "Si", "Si", "Si", "Si", "Si", "Si", "Si", "Si", "Si", "Si", "Si", "Si", "Si", "Si", "Si", "Si", "Si", "Si", "Si", "Si", "Si", "Si", "Si", "Si", "Si", "Si", "Si", "Si", "Si", "Si", "Si", "Si", "Si", "Si", "Si", "Si", "Si", "Si", "Si", "Si", "Si", "Si", "Si", "Si", "Si", "Si", "Si", "Si", "Hf", "Si", "Si", "Si", "Si", "Hf", "Si", "Hf", "Si", "Hf", "Si", "Hf", "Sn", "Hf", "Sn", "Sn", "Sn", "Hf", "Hf", "Hf", "Sn", "Hf", "Sn", "Sn", "Sn", "Hf", "Hf", "Hf", "Sn", "Hf", "Sn", "Sn", "Sn", "Hf", "Hf", "Hf"], "cartesian_positions_angstrom": [[3.905, 2.199, -16.128], [0.143, 4.449, -15.99], [2.831, 4.978, -15.058], [-0.762, 1.86, -15.114], [-1.777, 6.397, -15.032], [4.728, 0.356, -13.837], [5.192, 3.773, -13.576], [1.985, 2.421, -13.742], [0.151, 4.399, -13.328], [3.879, 6.697, -12.967], [3.846, 2.198, -11.578], [1.801, 5.613, -11.587], [0.079, 2.329, -11.596], [-1.996, 5.482, -11.412], [5.777, 3.277, -10.629], [1.958, 3.423, -10.666], [3.756, 0.001, -10.637], [-3.908, 6.679, -10.439], [1.936, 3.34, -8.284], [5.771, 3.301, -8.264], [-0.023, 6.663, -8.272], [-3.861, 6.666, -8.15], [-0.001, 4.436, -7.488], [5.731, 1.103, -7.445], [1.93, 1.132, -7.46], [3.854, 4.42, -7.461], [1.923, 1.11, -5.104], [0.0, 4.442, -5.104], [5.77, 1.11, -5.104], [3.846, 4.442, -5.104], [3.846, 2.221, -4.318], [1.923, 5.552, -4.318], [0.0, 2.221, -4.318], [-1.923, 5.552, -4.318], [3.846, 2.221, -1.963], [1.923, 5.552, -1.963], [0.0, 2.221, -1.963], [-1.923, 5.552, -1.963], [-1.923, 3.331, -1.178], [-3.846, 6.662, -1.178], [1.923, 3.331, -1.178], [0.0, 6.662, -1.178], [-1.923, 3.331, 1.178], [-3.846, 6.662, 1.178], [1.923, 3.331, 1.178], [0.0, 6.662, 1.178], [0.0, 4.442, 1.963], [1.923, 1.11, 1.963], [3.846, 4.442, 1.963], [5.77, 1.11, 1.963], [0.0, 4.442, 4.318], [1.923, 1.11, 4.318], [3.846, 4.442, 4.318], [5.77, 1.11, 4.318], [1.923, 5.552, 5.104], [3.846, 2.221, 5.104], [-1.923, 5.552, 5.104], [0.0, 2.221, 5.104], [4.489, 5.268, 7.249], [2.188, 5.037, 7.324], [4.313, 2.037, 7.478], [0.08, 2.331, 7.474], [2.638, -0.186, 8.208], [5.876, 3.71, 8.414], [2.226, 2.427, 8.551], [5.316, 0.157, 8.723], [7.809, 0.446, 8.887], [0.626, 4.322, 9.377], [-0.109, 6.531, 10.74], [1.586, 1.563, 11.003], [2.849, 4.019, 10.836], [5.381, 4.972, 10.897], [-0.865, 2.675, 10.909], [6.386, -0.009, 11.17], [4.415, 2.161, 12.078], [0.594, 4.41, 12.52], [-1.383, 6.339, 13.387], [-0.066, 1.734, 13.49], [3.266, 5.122, 13.536], [5.22, 0.492, 14.457], [5.558, 3.696, 14.47], [2.616, 2.348, 14.478], [0.625, 4.408, 15.512], [8.317, -0.021, 15.912], [6.305, 1.894, 16.853], [3.299, 0.754, 16.861], [3.802, 3.945, 16.854], [1.37, 2.711, 17.849], [1.718, 5.913, 17.863], [-1.203, 4.621, 17.856], [8.277, -0.04, 18.968], [4.477, 2.19, 19.352], [2.494, 4.09, 20.228], [-0.54, 2.956, 20.217], [-0.043, 6.169, 20.218], [5.289, 4.916, 21.291], [1.701, 1.475, 21.322], [6.464, 0.102, 21.331]]}}], "notes_on_the_results": {"notes": ["in all of its cells the two crystals have mixed, so the interface isn't abrupt: the barrier there is that of the mixed layer found, and not of the contact's own crystal and face, and the interface energy includes the heat of that reaction, as far as this thin cell and short search let it go", "the search could add or remove atoms at the chemical potentials given, as if from a reservoir, and the interface energy includes what that gained; had the two crystals been their only source, with pure elements left over, the same cells would give 0.78 J/m², or less if those elements reacted in turn"]}, "run_times": ["structure search with the learned potential PET-MAD, 2 runs (98 to 101 atoms): 465 to 466 s each on 16 vCPUs (AMD EPYC).", "r²SCAN relaxation in our DFT code, 2 runs (98 to 101 atoms): 107 to 210 s each on 16 vCPUs (Intel Xeon).", "r²SCAN single point in our DFT code (101 atoms): 223 s on 16 vCPUs (AMD EPYC).", "r²SCAN single point in our DFT code (98 atoms): 93 s on 16 vCPUs (AMD EPYC)."]}